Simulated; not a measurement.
{"formula": "Ca2SbSe", "space_group": "C2/m", "property": "orbital make-up of the electronic states", "method": {"name": "r²SCAN+rVV10, with Löwdin's projections of the states", "program": "our DFT code", "known_error": "In our tests on 61 crystals, our DFT code and VASP agreed within 0.05 eV on a centre and 1 point on a share nine times in ten, but another choice of orbitals often changes a share by 10 to 60% of itself, and typically moves a centre by 0.1 eV, or by 0.3 for an early metal's d and 0.7 for a metal's p."}, "notes": ["Our DFT code projects the states on free atoms' orbitals, made orthogonal by Löwdin's method, and our own script averages over energy, so counts and shares are approximate.", "A shell's centre is the mean energy of the middle 80% of its filled states, over all its element's atoms, and its marks are the means around their 10% and 90% points. Its count includes its share of the bonds, so a formally empty shell has one too.", "Energies are from the Fermi level, and states are counted down to −17 eV. A shell may have gaps between its marks, so its centre is a mean and needn't be a level. Weight in a distant band can pull a mark far out, and the centre too.", "Densities of states are of both spins, and are converged to about 5%, except beside narrow peaks and in dips. Those at the Fermi level are averaged over about 0.1 eV, so beside a steep edge they take in its tail.", "The rest of the states lies in shells that aren't named, such as most elements' outer s, or in no orbital, as between the atoms. Most metals' empty p shells aren't projected on, so their neighbours' counts and shares take in part of that weight.", "The empty d shell of Ca is projected on for the shares, and not for the counts.", "The d shell of Ca is wide enough to take in part of the neighbours' states, so its weight at the Fermi level can be too high.", "These states are calculated without spin–orbit coupling, which would split Sb 5p and Se 4p."], "structure": {"cell": {"a": 6.948, "b": 4.24, "c": 8.122, "beta": 108.05}, "sites": [["Ca", "4i", 0.2431, 0, 0.7222], ["Sb", "2a", 0, 0, 0], ["Se", "2d", 0, 0.5, 0.5]], "relaxed_in": "r²SCAN+rVV10", "starting_structure": "a calculated one from the Alexandria database"}, "values": {"filled_shells": {"Sb 5s": {"electrons_per_atom": 1.8, "centre_eV": -8.58, "lower_mark_eV": -9.2, "upper_mark_eV": -7.5}, "Sb 5p": {"electrons_per_atom": 4.4, "centre_eV": -1.56, "lower_mark_eV": -2.9, "upper_mark_eV": -0.4}, "Se 4p": {"electrons_per_atom": 5.4, "centre_eV": -3.07, "lower_mark_eV": -4.0, "upper_mark_eV": -2.1}}, "states_at_the_fermi_level_per_eV_per_atom": 0.29, "mean_states_per_eV_per_atom_in_ranges_from_the_fermi_level": {"−1.5 to 0 eV": 0.47, "−0.3 to 0 eV": 0.28, "0 to 0.3 eV": 0.33, "0 to 1.5 eV": 0.18}, "shares_at_the_fermi_level_percent": {"Sb 5p": 76, "Ca 3d": 20, "Se 4p": 1, "Sb 5s": 1, "the rest": 3}, "states_at_the_fermi_level_per_eV_per_atom_of_its_element": {"Ca 3d": 0.12, "Sb 5s": 0.006, "Sb 5p": 0.87, "Se 4p": 0.009}}, "ground_state": {"method": "r²SCAN+rVV10", "program": "our DFT code", "energy_above_hull_meV_per_atom": 109, "magnetic_order": "none"}, "notes_on_the_results": {"notes": ["Within 1.5 eV of the Fermi level the density of states, per eV and atom and averaged over about 0.1 eV, is highest (1.50) at −1.45 eV. It stays above half of that from −1.63 to −1.27 eV, which reaches beyond those 1.5 eV. Within 1.5 eV of the Fermi level it is lowest (0.057) at +1.20 eV."]}, "run_times": {"this_property": ["Our DFT code, r²SCAN+rVV10 single point with density of states, 2 runs (4 atoms, 10×10×10 k-mesh, 19×19×19 k-mesh for the density of states): 31 to 33 s each on 16 vCPUs (AMD EPYC).", "Of these, the runs added for the analysis of the shells (methods run: r²SCAN+rVV10) used 8.3 vCPU-minutes.", "Of these, the runs added for the analysis of the Fermi level (methods run: r²SCAN+rVV10) used 8.8 vCPU-minutes.", "A calculation may also rest on runs that weren't added for it."]}}